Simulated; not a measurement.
{"series": "Ions by the loss of Cl from CCl2Brₙ, in the gas", "what_changes": "the number of Br ligands, n", "about": "These values are gathered from the members' own records, and the series may have further members that aren't given here. A pair of members is compared in the methods that have both. The methods disagree on it if two put it in opposite orders, each by more than any stated margin, and it's otherwise too close to tell if one is within that margin. Signs are counted likewise. A percentage is null where the mean size is within the margin. Agreement between methods doesn't show that they're right.", "quantities": [{"quantity": "the threshold at 0 K of dissociative attachment, with the electron on what is lost, in eV", "methods_and_checks": ["A threshold is the least energy that an electron has to bring for the parts at rest, with no barrier or resonance calculated, and a negative one means that the step gives out energy. Single points in PySCF, in a triple-zeta basis with diffuse functions (quadruple zeta for CCSD(T)), on ωB97X-D3(BJ) structures, with a shared spin–orbit shift and, unless the value is vertical, zero-point energy. A member may never have been made. Each ion has the lowest form that any start reached. Other isomers weren't searched for, and may lie lower. Thresholds of attachment aren't checked against measurements."], "members": [{"member": "e⁻ + CCl2 → CCl + Cl⁻", "ωB97M-V": -0.23, "PBE0-D3(BJ)": -0.16, "r²SCAN-D4": -0.22, "B2GP-PLYP-D3(BJ)": -0.3, "CCSD(T)": -0.26}, {"member": "e⁻ + CCl2Br → CClBr + Cl⁻", "ωB97M-V": -0.68, "PBE0-D3(BJ)": -0.38, "r²SCAN-D4": -0.48, "B2GP-PLYP-D3(BJ)": -0.57, "CCSD(T)": -0.72}, {"member": "e⁻ + CCl2Br2 → CClBr2 + Cl⁻", "ωB97M-V": -0.65, "PBE0-D3(BJ)": -0.73, "r²SCAN-D4": -0.85, "B2GP-PLYP-D3(BJ)": -0.68, "CCSD(T)": -0.63}], "agreement": {"margin": 0.05, "all methods": {"on_each_member's_sign": {"agree": 3, "disagree": 0}, "on_each_pair's_order": {"agree": 2, "disagree": 1}}, "PBE0-D3(BJ) against ωB97M-V": {"on_each_member's_sign": {"agree": 3, "disagree": 0}, "on_each_pair's_order": {"agree": 2, "disagree": 0, "too_close_to_tell": 1}, "mean_difference": 0.0967, "mean_absolute_difference_as_percent_of_the_mean_size": 28.8, "mean_absolute_difference_in_changes_between_members_as_percent_of_their_mean_size": 84.4}, "r²SCAN-D4 against ωB97M-V": {"on_each_member's_sign": {"agree": 3, "disagree": 0}, "on_each_pair's_order": {"agree": 2, "disagree": 0, "too_close_to_tell": 1}, "mean_difference": 0.00333, "mean_absolute_difference_as_percent_of_the_mean_size": 26.3, "mean_absolute_difference_in_changes_between_members_as_percent_of_their_mean_size": 88.9}, "B2GP-PLYP-D3(BJ) against ωB97M-V": {"on_each_member's_sign": {"agree": 3, "disagree": 0}, "on_each_pair's_order": {"agree": 2, "disagree": 0, "too_close_to_tell": 1}, "mean_difference": 0.00333, "mean_absolute_difference_as_percent_of_the_mean_size": 13.5, "mean_absolute_difference_in_changes_between_members_as_percent_of_their_mean_size": 40.0}, "CCSD(T) against ωB97M-V": {"on_each_member's_sign": {"agree": 3, "disagree": 0}, "on_each_pair's_order": {"agree": 2, "disagree": 0, "too_close_to_tell": 1}, "mean_difference": -0.0167, "mean_absolute_difference_as_percent_of_the_mean_size": 5.8, "mean_absolute_difference_in_changes_between_members_as_percent_of_their_mean_size": 13.3}}}, {"quantity": "the threshold at 0 K of dissociative ionisation, in eV", "methods_and_checks": ["A threshold is the least energy that an electron has to bring for the parts at rest, with no barrier or resonance calculated, and a negative one means that the step gives out energy. Single points in PySCF, in a triple-zeta basis with diffuse functions (quadruple zeta for CCSD(T)), on ωB97X-D3(BJ) structures, with a shared spin–orbit shift and, unless the value is vertical, zero-point energy. A member may never have been made. Each ion has the lowest form that any start reached. Other isomers weren't searched for, and may lie lower. The check that follows covers only the members that are marked as within it. On 16 measured thresholds of dissociative ionisation (of halomethanes, three hydrides and three carbonyls), ωB97M-V is off by a mean of 0.25 eV (2.1%), which passes the limit of 3% that was set beforehand, as do its trends."], "members": [{"member": "e⁻ + CCl2 → CCl⁺ + Cl + 2 e⁻", "note": "It's within the check.", "ωB97M-V": 12.14, "PBE0-D3(BJ)": 12.43, "r²SCAN-D4": 12.45, "B2GP-PLYP-D3(BJ)": 12.1, "CCSD(T)": 12.05}, {"member": "e⁻ + CCl2Br → CClBr⁺ + Cl + 2 e⁻", "ωB97M-V": 11.88, "PBE0-D3(BJ)": 11.93, "r²SCAN-D4": 11.82, "B2GP-PLYP-D3(BJ)": 11.76, "CCSD(T)": 11.83}, {"member": "e⁻ + CCl2Br2 → CClBr2⁺ + Cl + 2 e⁻", "note": "It's within the check.", "ωB97M-V": 10.78, "PBE0-D3(BJ)": 10.69, "r²SCAN-D4": 10.58, "B2GP-PLYP-D3(BJ)": 10.65, "CCSD(T)": 10.79}], "agreement": {"margin": 0.05, "all methods": {"on_each_member's_sign": {"agree": 3, "disagree": 0}, "on_each_pair's_order": {"agree": 3, "disagree": 0}}, "PBE0-D3(BJ) against ωB97M-V": {"on_each_member's_sign": {"agree": 3, "disagree": 0}, "on_each_pair's_order": {"agree": 3, "disagree": 0}, "mean_difference": 0.0833, "mean_absolute_difference_as_percent_of_the_mean_size": 1.2, "mean_absolute_difference_in_changes_between_members_as_percent_of_their_mean_size": 27.9}, "r²SCAN-D4 against ωB97M-V": {"on_each_member's_sign": {"agree": 3, "disagree": 0}, "on_each_pair's_order": {"agree": 3, "disagree": 0}, "mean_difference": 0.0167, "mean_absolute_difference_as_percent_of_the_mean_size": 1.6, "mean_absolute_difference_in_changes_between_members_as_percent_of_their_mean_size": 37.5}, "B2GP-PLYP-D3(BJ) against ωB97M-V": {"on_each_member's_sign": {"agree": 3, "disagree": 0}, "on_each_pair's_order": {"agree": 3, "disagree": 0}, "mean_difference": -0.0967, "mean_absolute_difference_as_percent_of_the_mean_size": 0.8, "mean_absolute_difference_in_changes_between_members_as_percent_of_their_mean_size": 6.6}, "CCSD(T) against ωB97M-V": {"on_each_member's_sign": {"agree": 3, "disagree": 0}, "on_each_pair's_order": {"agree": 3, "disagree": 0}, "mean_difference": -0.0433, "mean_absolute_difference_as_percent_of_the_mean_size": 0.4, "mean_absolute_difference_in_changes_between_members_as_percent_of_their_mean_size": 7.4}}}, {"quantity": "the threshold at 0 K of dissociative attachment, with the electron on what remains, in eV", "methods_and_checks": ["A threshold is the least energy that an electron has to bring for the parts at rest, with no barrier or resonance calculated, and a negative one means that the step gives out energy. Single points in PySCF, in a triple-zeta basis with diffuse functions (quadruple zeta for CCSD(T)), on ωB97X-D3(BJ) structures, with a shared spin–orbit shift and, unless the value is vertical, zero-point energy. A member may never have been made. Each ion has the lowest form that any start reached. Other isomers weren't searched for, and may lie lower. Thresholds of attachment aren't checked against measurements."], "members": [{"member": "e⁻ + CCl2 → CCl⁻ + Cl", "ωB97M-V": 2.19, "PBE0-D3(BJ)": 2.08, "r²SCAN-D4": 1.99, "B2GP-PLYP-D3(BJ)": 2.03, "CCSD(T)": 2.1}, {"member": "e⁻ + CCl2Br → CClBr⁻ + Cl", "ωB97M-V": 1.19, "PBE0-D3(BJ)": 1.28, "r²SCAN-D4": 1.15, "B2GP-PLYP-D3(BJ)": 1.14, "CCSD(T)": 1.05}, {"member": "e⁻ + CCl2Br2 → CClBr2⁻ + Cl", "ωB97M-V": 0.74, "PBE0-D3(BJ)": 0.73, "r²SCAN-D4": 0.56, "B2GP-PLYP-D3(BJ)": 0.67, "CCSD(T)": 0.6}], "agreement": {"margin": 0.05, "all methods": {"on_each_member's_sign": {"agree": 3, "disagree": 0}, "on_each_pair's_order": {"agree": 3, "disagree": 0}}, "PBE0-D3(BJ) against ωB97M-V": {"on_each_member's_sign": {"agree": 3, "disagree": 0}, "on_each_pair's_order": {"agree": 3, "disagree": 0}, "mean_difference": -0.01, "mean_absolute_difference_as_percent_of_the_mean_size": 5.1, "mean_absolute_difference_in_changes_between_members_as_percent_of_their_mean_size": 13.8}, "r²SCAN-D4 against ωB97M-V": {"on_each_member's_sign": {"agree": 3, "disagree": 0}, "on_each_pair's_order": {"agree": 3, "disagree": 0}, "mean_difference": -0.14, "mean_absolute_difference_as_percent_of_the_mean_size": 10.2, "mean_absolute_difference_in_changes_between_members_as_percent_of_their_mean_size": 11.0}, "B2GP-PLYP-D3(BJ) against ωB97M-V": {"on_each_member's_sign": {"agree": 3, "disagree": 0}, "on_each_pair's_order": {"agree": 3, "disagree": 0}, "mean_difference": -0.0933, "mean_absolute_difference_as_percent_of_the_mean_size": 6.8, "mean_absolute_difference_in_changes_between_members_as_percent_of_their_mean_size": 7.6}, "CCSD(T) against ωB97M-V": {"on_each_member's_sign": {"agree": 3, "disagree": 0}, "on_each_pair's_order": {"agree": 3, "disagree": 0}, "mean_difference": -0.123, "mean_absolute_difference_as_percent_of_the_mean_size": 9.0, "mean_absolute_difference_in_changes_between_members_as_percent_of_their_mean_size": 3.4}}}]}